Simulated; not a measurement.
{"material": "amorphous SiO₂/largely crystalline HfO₂ with an oxide layer of Ac, at 3.6×10¹⁴ cations/cm²", "family": "thinner and thicker dipole layers between amorphous silica and largely crystalline hafnia", "design": {"dopant": "Ac", "codopant": null, "share": 50, "cations": 4}, "added_cations_1e14_per_cm2": {"Ac": 3.63}, "method": "Learned potentials made this structure. NEP89 quenched the two films, and PET-MAD relaxed them, and then, with every mass set to 25 u, melted the middle of the stack at 5000 K, held it at 3200 K for 4.5 ps, cooled it to 1400 K in 9 ps and then to 100 K, and relaxed it. r²SCAN at 500 eV (PAW, Γ point, dipole correction) then relaxed it for up to 12 steps, towards 0.12 eV/Å. Atoms tagged 0 stayed where the potentials put them, and those tagged 2 moved as one body. The undoped stacks' and crystalline oxides' values were calculated beforehand in the DFT code, with the same PAW files. A threshold shift is the vacuum step of a blank, which is the same stack with a layer of HfO₂, less this stack's. The blank's layer has as many cations as this one. What HSE06 adds to the blank is taken from a blank with eight. No cell was tested for whether bonds still join the silica to the hafnia.", "check_against_measurements": "At this dose the method failed its check. With La, Al and Y, mean shifts from the blank were 0.165 V off, where predicting no shift gives 0.166, though the three came out in the measured order. From the stack with no layer, which wasn't the check's zero, they were 0.05 V off. The measured values were interpolated or scaled from other doses, and the other elements and quantities are unchecked at this one. No measured shift was compared for Ac.", "limits": "There is no silicon channel, gate metal or fixed charge, and the layer was put at the interface by hand. The potentials have no explicit long-range electrostatics. PET-MAD's energies favour large dipoles more than r²SCAN's do, so it probably exaggerates differences between layers. The slab's free faces can set its gap. The melt's height is fixed by an assumed volume for each oxide, which the added thickness mostly repeats.", "note": "This is one small glass. Its step scatters from glass to glass by 0.6 to 1.2 V, depending on the layer, so only the mean of many is a prediction. A state's shares are as the DFT code divides it among the atoms, and another division would give other shares.", "zero_of_the_shifts": "The blank only adds HfO₂ to HfO₂, which should shift nothing, yet its vacuum step lies 0.21 ± 0.05 V from that of the stack with no layer, for an unknown cause. So the zero of these shifts is unsure by about that much, and those from the blank were mostly more negative than the measured ones.", "threshold_shift_of_all_cells_V": {"mean": -0.321, "standard_error": 0.074, "cells": 128, "mean_from_the_stack_with_no_layer": -0.108}, "r2SCAN": {"vacuum_step_hafnia_less_silica_eV": -0.313, "slab_gap_eV": 3.961, "highest_filled_state_shares": {"Si": 0.0, "O": 0.95, "Hf": 0.05, "Ac": 0.0}, "lowest_empty_state_shares": {"Si": 0.06, "O": 0.57, "Hf": 0.31, "Ac": 0.05}, "threshold_shift_V": -1.034, "largest_force_left_eV_per_angstrom": 0.091, "dopants": {"Ac": {"effective_coordination_number": 5.01, "oxygen_bond_angstrom": 2.495, "share_of_its_oxygens_on_Si": 0.47, "share_of_its_oxygens_on_Hf": 0.59}}, "Si_O_Si_bridges": 44, "oxygens_on_one_Si": 8, "O_O_bonds": 0}, "structure_from_the_learned_potentials": {"cell_angstrom": [10.5, 10.5, 28.0], "elements": "Si O Si O O Si Si O Si O O O O Si O Si O O O O Si O Si O O Si Si Si O O O O Si O O Si O O O Si O O O Si O Si O O O O O O O Si Si O O O O O O O Si Si Si O Si O O Si O O Hf Hf Hf Hf Hf O O O Hf Hf O Hf Hf O O O O O O Hf O O O O O O Hf Hf O Hf O O O O O O Hf O O O Hf O Hf O Hf Hf O O O O O Hf O Hf O O O O O Hf Hf O Hf Hf O O O O O O O O O O Ac Ac O O O Ac Ac O", "tags": "1111001010010000000001011110000101010010101000101011001100011111111100112221222221112211211212121111121211121212221211212212121212211221211121221111111111", "positions_angstrom": [[7.104, 4.767, 9.073], [4.998, 2.327, 11.962], [0.954, 1.102, 11.571], [1.042, 10.215, 12.458], [0.617, 8.298, 5.747], [5.634, 7.336, 8.428], [6.046, 3.616, 11.559], [6.863, 6.361, 8.877], [0.165, 8.856, 12.041], [8.092, 10.269, 7.823], [0.619, 5.64, 5.883], [5.024, 8.153, 9.735], [3.835, 1.949, 5.257], [0.667, 4.243, 6.713], [4.625, 6.351, 7.602], [8.202, 0.136, 6.229], [4.425, 3.103, 7.498], [7.179, 9.641, 5.417], [0.771, 4.534, 8.311], [8.822, 2.155, 8.458], [4.677, 1.736, 8.337], [5.918, 4.033, 9.974], [8.435, 2.931, 7.091], [2.518, 9.172, 9.655], [8.106, 7.004, 11.342], [3.153, 5.662, 14.607], [3.844, 1.422, 11.227], [1.352, 7.004, 6.343], [7.817, 1.752, 6.106], [5.42, 7.312, 5.255], [9.778, 3.491, 6.391], [10.487, 9.033, 10.42], [3.579, 0.453, 5.9], [7.497, 2.899, 11.81], [2.006, 3.444, 6.28], [3.814, 8.867, 10.56], [9.753, 10.49, 5.748], [1.272, 7.04, 7.976], [3.475, 7.77, 11.718], [5.799, 8.831, 5.822], [4.247, 10.3, 11.295], [2.869, 7.014, 5.794], [2.395, 1.796, 11.902], [7.788, 0.97, 8.872], [6.238, 1.427, 8.661], [0.658, 9.84, 6.245], [8.39, 4.638, 10.003], [2.009, 0.063, 5.69], [10.141, 6.424, 9.84], [0.725, 9.852, 7.854], [8.051, 0.647, 10.453], [7.827, 0.668, 13.093], [3.978, 0.544, 7.478], [3.627, 3.347, 6.102], [2.278, 6.654, 11.824], [0.98, 0.822, 9.982], [5.976, 8.555, 7.415], [4.214, 4.76, 5.504], [7.401, 4.099, 7.614], [9.798, 5.082, 12.134], [9.457, 8.94, 13.08], [3.824, 1.851, 9.694], [9.074, 5.815, 10.904], [0.972, 5.94, 9.135], [8.338, 1.523, 11.827], [4.149, 4.437, 14.948], [1.031, 9.795, 9.41], [0.971, 7.487, 12.332], [4.566, 9.791, 5.339], [4.319, 6.324, 5.999], [10.005, 1.748, 12.02], [2.096, 5.943, 10.364], [6.942, 4.307, 21.213], [9.529, 2.554, 22.311], [4.279, 9.556, 22.304], [2.339, 4.372, 17.359], [9.532, 9.553, 22.309], [8.382, 0.807, 22.737], [5.533, 6.055, 20.728], [2.811, 6.056, 20.924], [1.695, 4.307, 21.215], [0.382, 9.395, 18.482], [6.088, 6.494, 16.579], [8.28, 7.18, 17.343], [9.528, 6.052, 22.311], [5.573, 4.309, 22.688], [2.039, 8.413, 19.034], [4.123, 4.338, 18.136], [0.323, 7.809, 22.677], [3.419, 9.335, 16.848], [6.142, 2.686, 16.83], [1.696, 7.807, 21.208], [7.912, 1.156, 16.032], [8.381, 4.307, 22.739], [8.694, 5.382, 16.484], [0.322, 4.302, 22.685], [8.292, 8.945, 16.425], [3.427, 1.274, 15.182], [7.631, 0.01, 17.632], [2.613, 0.742, 16.808], [1.308, 4.18, 18.99], [6.944, 7.802, 21.209], [7.458, 6.745, 14.151], [2.808, 2.559, 20.928], [9.934, 7.699, 18.191], [1.898, 5.548, 15.678], [5.852, 9.44, 17.651], [0.284, 2.549, 20.729], [5.391, 2.54, 18.629], [8.063, 6.053, 20.917], [4.298, 7.422, 18.47], [5.53, 2.565, 20.728], [6.946, 0.807, 21.21], [2.808, 9.557, 20.916], [8.154, 3.351, 16.44], [5.572, 0.808, 22.676], [3.971, 9.295, 18.891], [0.238, 2.333, 18.694], [8.382, 7.799, 22.737], [9.061, 3.038, 18.13], [8.058, 2.558, 20.923], [3.132, 7.81, 22.734], [6.726, 1.055, 19.105], [4.279, 2.558, 22.314], [4.151, 6.955, 14.742], [1.693, 0.806, 21.21], [0.822, 10.249, 16.575], [3.132, 0.805, 22.735], [6.592, 4.248, 19.081], [0.281, 9.558, 20.724], [5.573, 7.807, 22.68], [5.046, 8.383, 16.103], [6.03, 5.427, 14.51], [3.132, 4.31, 22.745], [4.281, 6.057, 22.313], [5.584, 5.948, 18.57], [5.531, 9.552, 20.721], [1.511, 0.718, 19.056], [5.73, 9.514, 14.682], [9.425, 0.38, 18.496], [0.288, 6.052, 20.73], [9.678, 3.042, 15.135], [0.322, 0.802, 22.683], [8.055, 9.554, 20.927], [1.579, 2.589, 17.009], [7.076, 3.833, 14.705], [7.114, 8.531, 12.7], [9.819, 0.501, 14.787], [7.095, 7.308, 18.948], [2.515, 5.642, 13.08], [5.745, 4.834, 12.547], [9.897, 5.355, 14.344], [5.65, 1.576, 14.643], [4.019, 1.005, 18.307]]}, "structure_after_r2SCAN": {"cell_angstrom": [10.5, 10.5, 28.0], "elements": "Si O Si O O Si Si O Si O O O O Si O Si O O O O Si O Si O O Si Si Si O O O O Si O O Si O O O Si O O O Si O Si O O O O O O O Si Si O O O O O O O Si Si Si O Si O O Si O O Hf Hf Hf Hf Hf O O O Hf Hf O Hf Hf O O O O O O Hf O O O O O O Hf Hf O Hf O O O O O O Hf O O O Hf O Hf O Hf Hf O O O O O Hf O Hf O O O O O Hf Hf O Hf Hf O O O O O O O O O O Ac Ac O O O Ac Ac O", "tags": "1111001010010000000001011110000101010010101000101011001100011111111100112221222221112211211212121111121211121212221211212212121212211221211121221111111111", "positions_angstrom": [[7.128, 4.764, 9.076], [5.045, 2.268, 11.925], [0.998, 1.035, 11.554], [1.13, 10.115, 12.385], [0.617, 8.298, 5.747], [5.634, 7.336, 8.428], [6.104, 3.542, 11.533], [6.863, 6.361, 8.877], [0.23, 8.761, 11.986], [8.092, 10.269, 7.823], [0.619, 5.64, 5.883], [5.05, 8.151, 9.731], [3.835, 1.949, 5.257], [0.667, 4.243, 6.713], [4.625, 6.351, 7.602], [8.202, 0.136, 6.229], [4.425, 3.103, 7.498], [7.179, 9.641, 5.417], [0.771, 4.534, 8.311], [8.822, 2.155, 8.458], [4.677, 1.736, 8.337], [5.961, 3.998, 9.959], [8.435, 2.931, 7.091], [2.552, 9.112, 9.619], [8.173, 6.781, 11.377], [3.264, 5.376, 14.525], [3.858, 1.397, 11.218], [1.352, 7.004, 6.343], [7.817, 1.752, 6.106], [5.42, 7.312, 5.255], [9.778, 3.491, 6.391], [10.526, 8.967, 10.373], [3.579, 0.453, 5.9], [7.554, 2.815, 11.757], [2.006, 3.444, 6.28], [3.827, 8.836, 10.563], [9.753, 10.49, 5.748], [1.272, 7.04, 7.976], [3.518, 7.72, 11.705], [5.799, 8.831, 5.822], [4.244, 10.274, 11.279], [2.869, 7.014, 5.794], [2.415, 1.765, 11.904], [7.788, 0.97, 8.872], [6.238, 1.427, 8.661], [0.658, 9.84, 6.245], [8.46, 4.567, 9.913], [2.009, 0.063, 5.69], [10.184, 6.403, 9.837], [0.725, 9.852, 7.854], [8.082, 0.585, 10.416], [7.838, 0.541, 13.038], [3.978, 0.544, 7.478], [3.627, 3.347, 6.102], [2.352, 6.567, 11.801], [1.038, 0.779, 9.963], [5.976, 8.555, 7.415], [4.214, 4.76, 5.504], [7.401, 4.099, 7.614], [9.999, 4.858, 11.991], [9.518, 8.849, 13.005], [3.82, 1.839, 9.687], [9.181, 5.662, 10.881], [1.011, 5.927, 9.136], [8.37, 1.422, 11.811], [4.24, 4.124, 14.817], [1.069, 9.753, 9.398], [1.036, 7.393, 12.29], [4.566, 9.791, 5.339], [4.319, 6.324, 5.999], [10.035, 1.633, 12.0], [2.17, 5.904, 10.314], [7.088, 3.91, 21.094], [9.675, 2.156, 22.193], [4.425, 9.159, 22.185], [2.461, 3.982, 17.228], [9.677, 9.156, 22.19], [8.528, 0.41, 22.618], [5.678, 5.657, 20.61], [2.957, 5.658, 20.805], [1.841, 3.909, 21.096], [0.522, 9.012, 18.366], [6.225, 6.129, 16.523], [8.401, 6.827, 17.306], [9.674, 5.655, 22.192], [5.719, 3.912, 22.569], [2.169, 8.02, 18.924], [4.236, 3.954, 18.038], [0.468, 7.411, 22.559], [3.555, 8.97, 16.76], [6.254, 2.378, 16.736], [1.841, 7.41, 21.089], [8.036, 0.841, 15.976], [8.527, 3.909, 22.62], [8.835, 5.055, 16.441], [0.468, 3.905, 22.566], [8.438, 8.581, 16.375], [3.491, 0.922, 15.066], [7.792, -0.347, 17.532], [2.744, 0.356, 16.702], [1.474, 3.787, 18.878], [7.09, 7.404, 21.09], [7.578, 6.495, 14.143], [2.954, 2.161, 20.809], [10.028, 7.333, 18.201], [2.003, 5.222, 15.59], [5.998, 9.091, 17.597], [0.43, 2.151, 20.61], [5.515, 2.164, 18.526], [8.209, 5.655, 20.799], [4.446, 7.075, 18.339], [5.675, 2.167, 20.609], [7.091, 0.409, 21.091], [2.954, 9.16, 20.797], [8.267, 3.044, 16.38], [5.717, 0.411, 22.558], [4.101, 8.935, 18.804], [0.376, 1.935, 18.58], [8.528, 7.402, 22.618], [9.228, 2.69, 18.028], [8.204, 2.161, 20.804], [3.278, 7.413, 22.616], [6.875, 0.702, 18.988], [4.425, 2.161, 22.195], [4.275, 6.65, 14.706], [1.839, 0.409, 21.091], [0.97, 9.855, 16.475], [3.278, 0.408, 22.616], [6.738, 3.873, 18.967], [0.427, 9.16, 20.605], [5.718, 7.41, 22.562], [5.187, 8.053, 16.056], [6.164, 5.179, 14.498], [3.277, 3.912, 22.626], [4.426, 5.66, 22.195], [5.686, 5.559, 18.479], [5.677, 9.155, 20.602], [1.675, 0.325, 18.945], [5.838, 9.224, 14.655], [9.59, 0.033, 18.397], [0.434, 5.654, 20.612], [9.785, 2.749, 15.07], [0.468, 0.404, 22.564], [8.201, 9.156, 20.808], [1.692, 2.203, 16.891], [7.205, 3.578, 14.63], [7.152, 8.336, 12.694], [9.974, 0.276, 14.718], [7.197, 6.932, 18.886], [2.612, 5.501, 12.999], [5.825, 4.767, 12.502], [9.977, 5.065, 14.248], [5.744, 1.341, 14.56], [4.166, 0.633, 18.191]]}, "run_times": ["melt and quench of 2 cells with the learned potential PET-MAD, 64 runs (154 atoms): 1,925 to 4,629 s each on 4 vCPUs (AMD EPYC, Intel Xeon).", "r²SCAN relaxation, 128 runs (154 atoms): 229 to 1,231 s each on 16 vCPUs (AMD EPYC, Intel Xeon).", "HSE06 single point, 4 runs (154 atoms): 626 to 1,275 s each on 16 vCPUs (AMD EPYC)."]}